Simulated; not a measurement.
{"formula": "PrSiP3", "space_group": "Pna2_1", "property": "electric field gradients and quadrupole couplings", "method": {"name": "r²SCAN", "program": "our DFT code", "known_error": "In our tests on 74 crystals, 83 quadrupole couplings of various elements lay typically 10% from the measured ones, and within 25% four times in five, though small ones can be far off."}, "notes": ["The gradients are for atoms at rest. Vzz is the tensor's principal value of largest size. A site's number counts its element's sites in the structure's order.", "The remaining notes are on the crystal's structure and ground state.", "Pr is calculated as trivalent, with its 4f electrons held in the core, so their moment and levels are left out. Its PAW file is pslibrary's, regenerated with an added f projector that was set by agreement with VASP."], "caution": "The crystal's structure or ground state is in some doubt; see the notes after the results.", "structure": {"cell": {"a": 5.904, "b": 25.523, "c": 5.738}, "sites": [["Pr", "4a", 0.025, 0.0984, 0], ["Pr", "4a", 0.026, 0.4098, 0.4993], ["Si", "4a", 0.055, 0.7062, 0.4213], ["Si", "4a", 0.1155, 0.2092, 0.4235], ["P", "4a", 0.0187, 0.1281, 0.5025], ["P", "4a", 0.0227, 0.7118, 0.032], ["P", "4a", 0.029, 0.3754, 0.0022], ["P", "4a", 0.0867, 0.2162, 0.0339], ["P", "4a", 0.1836, 0.9977, 0.2979], ["P", "4a", 0.1853, 0.9978, 0.6957]], "relaxed_in": "r²SCAN", "starting_structure": "a calculated one from the Materials Project"}, "values": {"sites": {"Pr1": {"Vzz_1e21_V_per_m2": null}, "Pr2": {"Vzz_1e21_V_per_m2": null}, "Si1": {"Vzz_1e21_V_per_m2": -2.49, "asymmetry": 0.56}, "Si2": {"Vzz_1e21_V_per_m2": -2.52, "asymmetry": 0.56}, "P1": {"Vzz_1e21_V_per_m2": 5.9, "asymmetry": 0.46, "Vzz_axis": "along b"}, "P2": {"Vzz_1e21_V_per_m2": -4.71, "asymmetry": 0.28, "Vzz_axis": "at 61° to its shortest bond (to Si)"}, "P3": {"Vzz_1e21_V_per_m2": 5.95, "asymmetry": 0.16, "Vzz_axis": "at 14° to its shortest bond (to Si)"}, "P4": {"Vzz_1e21_V_per_m2": -5.54, "asymmetry": 0.18, "Vzz_axis": "at 63° to its shortest bond (to Si)"}, "P5": {"Vzz_1e21_V_per_m2": -11.6, "asymmetry": 0.65, "Vzz_axis": "at 89° to its shortest bond (to P)"}, "P6": {"Vzz_1e21_V_per_m2": -11.7, "asymmetry": 0.65, "Vzz_axis": "at 89° to its shortest bond (to P)"}}}, "ground_state": {"method": "r²SCAN", "program": "our DFT code", "energy_above_hull_meV_per_atom": 0, "magnetic_order_without_4f_moments": "none"}, "notes_on_the_results": {"notes": ["In 10²¹ V/m², Vzz comes out as +8.47 (asymmetry 0.30) at Pr1 and +9.67 (asymmetry 0.61) at Pr2. That isn't given as a value, since the 4f electrons are frozen as a round shell, which leaves out their own gradient.", "By Löwdin's projections, P3's p orbital along the axis of Vzz holds 1.14 electrons, and the two across it 1.41 each on average; P5's p orbital along the axis of Vzz holds 1.47 electrons, and the two across it 1.04 each on average; P6's p orbital along the axis of Vzz holds 1.47 electrons, and the two across it 1.04 each on average. These counts move charge from anions to cations, so they compare only between sites with like neighbours, and to about 0.03 electron. In our tests such counts followed large changes of a gradient, but not always those of about 10%.", "The remaining notes are on the crystal's structure and ground state.", "Learned potentials relaxed some other structures of this formula and put them higher, and DFT didn't calculate them, so one may still be lower.", "In r²SCAN, a gap as narrow as this crystal's is often half the real one, or less."]}, "run_times": {"this_property": ["Our DFT code, r²SCAN single point with electric field gradients (40 atoms, 50 k-points): 41 s on 16 vCPUs (AMD EPYC).", "Our DFT code, r²SCAN single point (40 atoms, 50 k-points): 61 s on 16 vCPUs (AMD EPYC).", "Together these used 27 vCPU-minutes."]}}